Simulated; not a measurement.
{"material": "amorphous Si₈₄Zr₁₆ oxynitride with 79% N", "nominal_atomic_percent": {"N": 46.54, "O": 12.37, "Si": 34.52, "Zr": 6.57}, "how_its_cells_were_made": "The learned potential PET-MAD-S 1.6 cooled 6 melts of about 101 atoms (starting temperature 3700 to 4200 K) at 80 to 92 K/ps, with its pressure corrected to DFT's, to 45% of their starting temperature, and then to 300 K in a few ps. VASP, in r²SCAN+rVV10 without spin, then relaxed each glass's atoms and volume at 0 K. Springs kept the hot anions from pairing. So fast a quench leaves more disorder than a real glass has, and the composition may really crystallise or unmix.", "cells": 6, "density": {"method": "The volume that VASP's r²SCAN+rVV10 gave after the learned potential's quench.", "known_error": "It was 4% from the measured density (root mean square) in 45 oxide glasses and dense films.", "g_per_cm3": 3.41}, "thermal_conductivity": {"method": "Calculated by the harmonic theory of Allen and Feldman, in r²SCAN+rVV10 without spin, by our plane-wave PAW DFT code. That relaxed each cell's atoms again at its volume, to 0.003 eV/Å, and found its force constants by perturbation theory, at 500 eV and Γ. They were interpolated to 4×4×4 wavevectors, with the long-ranged forces of the Born charges. A mode's diffusivity sums its couplings to the others by the heat flux, and we gave that sum's delta function a Gaussian's standard deviation of 1.6 to 1.7 meV, which is four spacings of the lower half of the modes. The modes have Bose–Einstein statistics, and the structure is frozen at every temperature. Anharmonicity, the long free paths of sound waves, any electrons' heat and a film's interfaces are left out.", "known_error": "It usually reads low, and it failed its check on films. For about 55 bulk oxide glasses at room temperature, it gave a median 0.8 of the measured value, and 0.65 to 1.1 for eight in ten. About a quarter of those were measured as diffusivities, which we multiplied by our own heat capacities. For 19 oxide and nitride films the median was 0.8 too, but that range was 0.5 to 1.6, and it predicted the changes between one laboratory's films no better than assuming none. In–Zn and In–Ga–Zn oxides read 0.45 to 0.75, and no oxide of Hf or Zr could be checked. Other temperatures are nearly unchecked, and the cold values can be much lower still, as Si₃N₄'s was at 100 K.", "numerical_tests": "In tests on three to fourteen oxide cells each, other k-points, a higher cutoff or HSE06 moved the value at 300 K by under 2%. Twice the atoms moved Al₂O₃'s by 2%, and SiO₂'s by −1 ± 8%. VASP's force constants, with our own sum, agreed within 3% in two cells.", "cautions": ["Some of these results are doubtful; see the notes after them."], "at_300_k_w_per_m_k": 1.08, "its_standard_error_over_the_cells": 0.01, "by_cell_at_300_k_w_per_m_k": {"1": 1.07, "2": 1.04, "3": 1.11, "4": 1.06, "5": 1.12, "6": 1.11}, "thermal_diffusivity_at_300_k_mm2_per_s": 0.528, "by_temperature_w_per_m_k": {"100 K": 0.416, "150 K": 0.652, "200 K": 0.837, "250 K": 0.977, "300 K": 1.08, "400 K": 1.23, "500 K": 1.32, "600 K": 1.37}, "notes_on_the_results": {"cautions": ["In cells 3, 4, 5 and 6, halving or doubling the Gaussian changes the value at 100 K by 11 to 12%."]}}, "minimum_thermal_conductivity": {"method": "Cahill and Pohl's formula, for comparison, with the speeds of sound from Voigt's averages of VASP's r²SCAN+rVV10 elastic constants. For those a learned potential proposed how the ions follow a strain.", "known_error": "For about 75 oxides and nitrides, the value at 300 K was a median 1.0 times the measured one, and 0.7 to 1.6 for eight in ten. Such cells' Young's moduli average about a fifth under the measured ones, so the speeds are probably a tenth low.", "longitudinal_and_transverse_speeds_km_per_s": [8.47, 4.76], "at_300_k_w_per_m_k": 1.4, "at_high_temperature_w_per_m_k": 1.9}, "thermodynamics": {"method": "Our harmonic sums over the same r²SCAN+rVV10 modes of our DFT code, at constant volume.", "known_error": "They weren't checked against measurements. They leave out anharmonicity, expansion, the glass transition and the configurational entropy.", "heat_capacity_j_per_g_k": {"100 K": 0.167, "150 K": 0.296, "200 K": 0.414, "250 K": 0.517, "300 K": 0.602, "400 K": 0.729, "500 K": 0.812, "600 K": 0.867}, "vibrational_entropy_at_300_k_j_per_k_and_mole_of_atoms": 11.7, "zero_point_energy_mev_per_atom": 104.0}, "vibrations": {"method": "Our sums over the same harmonic r²SCAN+rVV10 modes and Allen–Feldman diffusivities of our DFT code, with the cells pooled. A participation ratio is 1 where all atoms share a mode's energy equally.", "known_error": "They weren't checked against measurements. In four cells of various glasses, VASP's wavenumbers agreed within about 5 cm⁻¹ (root mean square). So small a cell describes the lowest band poorly, and overstates a localised mode's participation ratio.", "columns": ["per cent of the modes", "their mean diffusivity in mm²/s", "per cent of the conductivity at 300 K", "their mean participation ratio at Γ", "per cent of the infrared intensity at Γ, by the Born charges of every cell"], "by_wavenumber_per_cm": {"0 to 100": [2.0, 1.441, 9.2, 0.12, 0.1], "100 to 200": [9.5, 0.712, 20.9, 0.27, 1.1], "200 to 300": [12.1, 0.615, 21.4, 0.44, 1.8], "300 to 400": [13.3, 0.549, 18.8, 0.47, 4.3], "400 to 500": [11.7, 0.484, 12.7, 0.46, 6.8], "500 to 600": [9.3, 0.379, 6.6, 0.4, 8.2], "600 to 700": [8.5, 0.3, 3.9, 0.33, 9.3], "700 to 800": [8.5, 0.224, 2.3, 0.27, 17.7], "800 to 900": [7.9, 0.234, 1.8, 0.23, 19.1], "900 to 1000": [7.8, 0.24, 1.3, 0.2, 17.2], "1000 to 1100": [5.8, 0.253, 0.8, 0.15, 8.7], "1100 to 1200": [2.8, 0.155, 0.2, 0.07, 4.2], "1200 to 1300": [0.9, 0.053, 0.0, 0.03, 1.2], "1300 to 1400": [0.1, 0.071, 0.0, 0.02, 0.2]}}, "dielectric_response": {"method": "Perturbation theory in r²SCAN+rVV10 by our DFT code, on a shifted 2×2×2 mesh, with the ions' part from the harmonic modes at Γ. One soft mode can dominate that part in a cell, so these are medians over every cell.", "known_error": "These weren't themselves checked against measurements. In 356 oxide cells both constants were a median 2% above those of a method in VASP, whose static constant erred by about 25% against measured oxides. That one was 1.6 to 1.8 times too high for five of nine films with much La or Zr, and only 0.4 to 0.6 of the four highest measured constants, those of Nb₂O₅, SrTa₂O₆, LaLuO₃ and a bismuth borate.", "electronic_dielectric_constant": 4.28, "static_dielectric_constant": 9.97, "mean_born_charges_e": {"N": -2.52, "O": -2.16, "Si": 3.32, "Zr": 4.48}}, "run_times": ["r²SCAN+rVV10 relaxation, perturbation theory with a field and Allen–Feldman sums in our DFT code, 6 runs (100 to 102 atoms): 374 to 463 s each on 16 vCPUs (AMD EPYC)."]}